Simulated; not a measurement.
{"formula": "Bi4MnS7", "space_group": "C2/m", "property": "Bader charges", "method": {"name": "r²SCAN, with Bader's analysis of the density", "program": "our DFT code", "known_error": "In our tests on over 100 crystals, our DFT code's and VASP's mean charges of an element differed by 0.01 e in the median, and by about 0.3 e at most, in perchlorates, where our DFT code's match a calculation with all the electrons."}, "notes": ["Sites are numbered by element in the order of the structure's list, and are given only where an element's atoms differ by 0.05 e or more.", "A Bader charge is not an oxidation state: in a salt it's usually smaller, and in an alloy it also counts how the atoms share the space.", "Our own script averages the atoms' charges, and gives any maximum of the density on a bond between two like atoms of a non-metal or metalloid to those atoms.", "The values leave out spin–orbit coupling.", "The remaining notes are on the crystal's structure and ground state.", "A non-collinear magnetic order, of which none was calculated, may be lower.", "The ground state's two gaps alone don't show whether spin–orbit coupling has inverted the bands.", "Without spin–orbit coupling, the gap in r²SCAN of a compound of Pb, Bi or Po can be far wider than the real one, as it is in PbTe and Bi₂Te₃.", "With spin–orbit coupling a gap in r²SCAN is usually too narrow, unless the bands are inverted, so it needn't be nearer the real one than the gap without.", "r²SCAN can choose the wrong magnetic order, or give one to a crystal that really has none."], "values": {"mean_charges_e": {"Bi": 1.37, "Mn": 1.29, "S": -0.97}, "charges_of_unlike_sites_e": {"S1": -1.0, "S2": -0.96, "S3": -0.93, "S4": -1.0}, "mean_basin_volumes_Å3": {"Bi": 22.5, "Mn": 12.3, "S": 27.9}}, "structure": {"cell": {"a": 12.922, "b": 3.978, "c": 11.991, "beta": 104.76}, "sites": [["Bi", "4i", 0.1204, 0, 0.4257], ["Bi", "4i", 0.3198, 0, 0.1595], ["Mn", "2a", 0, 0, 0], ["S", "2d", 0, 0.5, 0.5], ["S", "4i", 0.0317, 0, 0.8051], ["S", "4i", 0.2566, 0, 0.6403], ["S", "4i", 0.3516, 0, 0.9524]], "relaxed_in": "r²SCAN", "starting_structure": "a measured one from the Crystallography Open Database"}, "ground_state": {"method": "r²SCAN", "program": "our DFT code", "energy_above_hull_meV_per_atom": 7, "magnetic_order": "antiferromagnetic"}, "run_times": {"this_property": ["Our DFT code, r²SCAN single point with Bader charges (24 atoms, 90 k-points, spin-polarised): 31 s on 16 vCPUs (AMD EPYC)."]}}